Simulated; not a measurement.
{"material": "amorphous Lu₀.₉Ga₀.₁O₁.₅ on GaN", "family": "amorphous insulators on GaN and silicon carbide", "design": {"channel": "GaN", "host": "Lu", "guest": "Ga", "share": 0.1, "nitrogen": 0}, "what": "one periodic stack of amorphous Lu₀.₉Ga₀.₁O₁.₅ and GaN(0001), with two interfaces", "formula": "Ga124Lu38H18N120O72", "method": "Quenched from the melt with the learned potential PET-MAD, and partly relaxed in r²SCAN with the channel's inner planes held. The barriers use this stack's line-up, HSE06 edges for the channel, and dielectric-dependent PBE0 edges for the vibrating glass. The channel is two mirrored halves, whose backs are capped with hydrogen and face each other across a gap.", "check_against_measurements": {"summary": "Barriers for holes were compared with 18 photoemission values from three groups, mostly of simple oxides on GaN. A change of insulator within one group's values was 0.63 eV off, against 1.03 eV for predicting no change, but among the metal oxides alone it was hardly better than predicting no change. Barriers for electrons failed the same check (1.6 eV off, no better than no change), and oxynitrides, the interface's own dipole and the other properties are unchecked.", "properties": {"barrier for holes": {"bar": "missed, with an error in a change of 0.63 eV, where 0.5 was allowed and predicting no change gives 1.03", "least_change_taken_as_resolved": "0.65 eV"}}, "failed": {"barrier for electrons": "an error in a change of 1.63 eV, against a bar of 0.50 and 1.60 for predicting no change"}}, "known_limit": "Against 12 measured cases on GaN and SiC, ten of this method's conduction edges were within about 0.8 eV, as often high as low. MgO's was about 3 eV too low, and that of an oxide of Al and Ti 1.5 eV too high. So a change in the barrier for electrons between insulators was no better than predicting none.", "caveats": ["By our own rule, a cell is partly crystallised if its cations' strongest Bragg peak is over half a perfect crystal's. Glassy ones have 0.15 to 0.4 of it, and some lie between.", "The hybrid's gaps of these glasses can miss those of real films by about 2 eV either way. Silica's is 9.9 eV against a measured 8.9 (Afanas'ev and Stesmans, 2000), and MgO's barriers on GaN are 2.3 eV for holes and 0.1 for electrons, against a measured 1.2 and 2.8 (Supardan and colleagues, 2019)."], "quench_ps": 13.8, "partly_crystallised": false, "strongest_bragg_peak_of_the_cations": 0.493, "barriers_ev": {"electrons": 0.75, "holes": 1.551}, "r2scan_gap_at_one_k_point_ev": 2.21, "largest_force_left_ev_angstrom": 0.036, "structure_from_learned_potential": {"lattice_angstrom": [[9.567, 5.524, 0.0], [-9.567, 5.524, 0.0], [0.0, 0.0, 44.952]], "sites_fractional": [["Ga", 0.9933, 0.4975, 0.6246], ["Ga", 0.1632, 0.8325, 0.6224], ["Ga", 0.9963, 0.9974, 0.6239], ["Ga", 0.164, 0.3349, 0.6218], ["Ga", 0.3276, 0.663, 0.6242], ["Ga", 0.3299, 0.1687, 0.6236], ["Ga", 0.4981, 0.5024, 0.6233], ["Ga", 0.6654, 0.8323, 0.6244], ["Ga", 0.4947, 0.0016, 0.6244], ["Ga", 0.6623, 0.3341, 0.6244], ["Ga", 0.827, 0.6628, 0.6224], ["Ga", 0.8268, 0.1672, 0.6231], ["N", 0.1629, 0.6634, 0.6099], ["N", 0.3302, 0.0016, 0.6093], ["N", 0.1616, 0.1654, 0.6098], ["N", 0.3307, 0.5009, 0.6092], ["N", 0.4954, 0.8323, 0.6114], ["N", 0.4974, 0.3348, 0.6097], ["N", 0.6623, 0.6669, 0.6088], ["N", 0.8302, 0.0005, 0.6099], ["N", 0.6607, 0.167, 0.6098], ["N", 0.8286, 0.497, 0.6092], ["N", 0.9953, 0.8317, 0.6095], ["N", 0.9958, 0.3333, 0.6094], ["Ga", 0.1662, 0.6657, 0.5664], ["Ga", 0.3334, 0.0005, 0.5662], ["Ga", 0.1661, 0.1661, 0.5662], ["Ga", 0.3335, 0.5006, 0.5659], ["Ga", 0.4996, 0.8332, 0.567], ["Ga", 0.5001, 0.3336, 0.5664], ["Ga", 0.666, 0.6668, 0.5659], ["Ga", 0.833, 1.0, 0.5664], ["Ga", 0.6657, 0.1669, 0.5664], ["Ga", 0.8328, 0.4992, 0.5662], ["Ga", 0.9994, 0.8333, 0.5661], ["Ga", 0.9993, 0.3336, 0.5661], ["N", 0.0, 0.5, 0.5522], ["N", 0.1667, 0.8333, 0.5522], ["N", 0.0, 0.0, 0.5522], ["N", 0.1667, 0.3333, 0.5522], ["N", 0.3333, 0.6667, 0.5522], ["N", 0.3333, 0.1667, 0.5522], ["N", 0.5, 0.5, 0.5522], ["N", 0.6667, 0.8333, 0.5522], ["N", 0.5, 0.0, 0.5522], ["N", 0.6667, 0.3333, 0.5522], ["N", 0.8333, 0.6667, 0.5522], ["N", 0.8333, 0.1667, 0.5522], ["Ga", 0.0, 0.5, 0.5086], ["Ga", 0.1667, 0.8333, 0.5086], ["Ga", 0.0, 0.0, 0.5086], ["Ga", 0.1667, 0.3333, 0.5086], ["Ga", 0.3333, 0.6667, 0.5086], ["Ga", 0.3333, 0.1667, 0.5086], ["Ga", 0.5, 0.5, 0.5086], ["Ga", 0.6667, 0.8333, 0.5086], ["Ga", 0.5, 0.0, 0.5086], ["Ga", 0.6667, 0.3333, 0.5086], ["Ga", 0.8333, 0.6667, 0.5086], ["Ga", 0.8333, 0.1667, 0.5086], ["N", 0.1667, 0.6667, 0.4944], ["N", 0.3333, 1.0, 0.4944], ["N", 0.1667, 0.1667, 0.4944], ["N", 0.3333, 0.5, 0.4944], ["N", 0.5, 0.8333, 0.4944], ["N", 0.5, 0.3333, 0.4944], ["N", 0.6667, 0.6667, 0.4944], ["N", 0.8333, 1.0, 0.4944], ["N", 0.6667, 0.1667, 0.4944], ["N", 0.8333, 0.5, 0.4944], ["N", 0.0, 0.8333, 0.4944], ["N", 1.0, 0.3333, 0.4944], ["Ga", 0.1667, 0.6667, 0.4508], ["Ga", 0.3333, 1.0, 0.4508], ["Ga", 0.1667, 0.1667, 0.4508], ["Ga", 0.3333, 0.5, 0.4508], ["Ga", 0.5, 0.8333, 0.4508], ["Ga", 0.5, 0.3333, 0.4508], ["Ga", 0.6667, 0.6667, 0.4508], ["Ga", 0.8333, 1.0, 0.4508], ["Ga", 0.6667, 0.1667, 0.4508], ["Ga", 0.8333, 0.5, 0.4508], ["Ga", 0.0, 0.8333, 0.4508], ["Ga", 1.0, 0.3333, 0.4508], ["N", 0.0, 0.5, 0.4366], ["N", 0.1667, 0.8333, 0.4366], ["N", 0.0, 0.0, 0.4366], ["N", 0.1667, 0.3333, 0.4366], ["N", 0.3333, 0.6667, 0.4366], ["N", 0.3333, 0.1667, 0.4366], ["N", 0.5, 0.5, 0.4366], ["N", 0.6667, 0.8333, 0.4366], ["N", 0.5, 0.0, 0.4366], ["N", 0.6667, 0.3333, 0.4366], ["N", 0.8333, 0.6667, 0.4366], ["N", 0.8333, 0.1667, 0.4366], ["Ga", 0.0, 0.5, 0.3931], ["Ga", 0.1667, 0.8333, 0.3931], ["Ga", 0.0, 0.0, 0.3931], ["Ga", 0.1667, 0.3333, 0.3931], ["Ga", 0.3333, 0.6667, 0.3931], ["Ga", 0.3333, 0.1667, 0.3931], ["Ga", 0.5, 0.5, 0.3931], ["Ga", 0.6667, 0.8333, 0.3931], ["Ga", 0.5, 0.0, 0.3931], ["Ga", 0.6667, 0.3333, 0.3931], ["Ga", 0.8333, 0.6667, 0.3931], ["Ga", 0.8333, 0.1667, 0.3931], ["N", 0.1667, 0.6667, 0.3788], ["N", 0.3333, 1.0, 0.3788], ["N", 0.1667, 0.1667, 0.3788], ["N", 0.3333, 0.5, 0.3788], ["N", 0.5, 0.8333, 0.3788], ["N", 0.5, 0.3333, 0.3788], ["N", 0.6667, 0.6667, 0.3788], ["N", 0.8333, 1.0, 0.3788], ["N", 0.6667, 0.1667, 0.3788], ["N", 0.8333, 0.5, 0.3788], ["N", 0.0, 0.8333, 0.3788], ["N", 1.0, 0.3333, 0.3788], ["H", 0.3333, 1.0, 0.3561], ["H", 0.1667, 0.1667, 0.3561], ["H", 0.3333, 0.5, 0.3561], ["H", 0.5, 0.8333, 0.3561], ["H", 0.6667, 0.6667, 0.3561], ["H", 0.6667, 0.1667, 0.3561], ["H", 0.8333, 0.5, 0.3561], ["H", 0.0, 0.8333, 0.3561], ["H", 1.0, 0.3333, 0.3561], ["Ga", 0.0075, 0.4943, 0.9991], ["Ga", 0.1729, 0.8317, 0.0003], ["Ga", 0.0043, 0.9945, 0.0009], ["Ga", 0.1689, 0.3265, 0.9997], ["Ga", 0.3416, 0.6686, 0.9998], ["Ga", 0.339, 0.1684, 0.9985], ["Ga", 0.5073, 0.5045, 0.9993], ["Ga", 0.6731, 0.8404, 0.9992], ["Ga", 0.5036, 0.0009, 0.0012], ["Ga", 0.6708, 0.331, 0.9983], ["Ga", 0.8385, 0.6638, 0.0026], ["Ga", 0.8384, 0.1671, 0.0029], ["N", 0.1717, 0.6651, 0.0139], ["N", 0.3354, 0.0007, 0.014], ["N", 0.1715, 0.1636, 0.0142], ["N", 0.3363, 0.4976, 0.0131], ["N", 0.5048, 0.8345, 0.0147], ["N", 0.5052, 0.335, 0.0132], ["N", 0.6726, 0.6705, 0.0143], ["N", 0.8408, 0.0006, 0.0152], ["N", 0.6698, 0.167, 0.015], ["N", 0.8388, 0.4947, 0.0136], ["N", 0.0066, 0.8304, 0.0151], ["N", 0.0074, 0.333, 0.0153], ["Ga", 0.1672, 0.6664, 0.0575], ["Ga", 0.3334, 0.0004, 0.0576], ["Ga", 0.1676, 0.1665, 0.0576], ["Ga", 0.3337, 0.4995, 0.0571], ["Ga", 0.5008, 0.8334, 0.0578], ["Ga", 0.5008, 0.3335, 0.057], ["Ga", 0.667, 0.6674, 0.0576], ["Ga", 0.834, 0.9995, 0.0581], ["Ga", 0.6668, 0.1672, 0.058], ["Ga", 0.8338, 0.4982, 0.0574], ["Ga", 0.0012, 0.8334, 0.0582], ["Ga", 0.0015, 0.3339, 0.0582], ["N", 0.0, 0.5, 0.072], ["N", 0.1667, 0.8333, 0.072], ["N", 0.0, 0.0, 0.072], ["N", 0.1667, 0.3333, 0.072], ["N", 0.3333, 0.6667, 0.072], ["N", 0.3333, 0.1667, 0.072], ["N", 0.5, 0.5, 0.072], ["N", 0.6667, 0.8333, 0.072], ["N", 0.5, 0.0, 0.072], ["N", 0.6667, 0.3333, 0.072], ["N", 0.8333, 0.6667, 0.072], ["N", 0.8333, 0.1667, 0.072], ["Ga", 0.0, 0.5, 0.1156], ["Ga", 0.1667, 0.8333, 0.1156], ["Ga", 0.0, 0.0, 0.1156], ["Ga", 0.1667, 0.3333, 0.1156], ["Ga", 0.3333, 0.6667, 0.1156], ["Ga", 0.3333, 0.1667, 0.1156], ["Ga", 0.5, 0.5, 0.1156], ["Ga", 0.6667, 0.8333, 0.1156], ["Ga", 0.5, 0.0, 0.1156], ["Ga", 0.6667, 0.3333, 0.1156], ["Ga", 0.8333, 0.6667, 0.1156], ["Ga", 0.8333, 0.1667, 0.1156], ["N", 0.1667, 0.6667, 0.1298], ["N", 0.3333, 1.0, 0.1298], ["N", 0.1667, 0.1667, 0.1298], ["N", 0.3333, 0.5, 0.1298], ["N", 0.5, 0.8333, 0.1298], ["N", 0.5, 0.3333, 0.1298], ["N", 0.6667, 0.6667, 0.1298], ["N", 0.8333, 1.0, 0.1298], ["N", 0.6667, 0.1667, 0.1298], ["N", 0.8333, 0.5, 0.1298], ["N", 0.0, 0.8333, 0.1298], ["N", 1.0, 0.3333, 0.1298], ["Ga", 0.1667, 0.6667, 0.1733], ["Ga", 0.3333, 1.0, 0.1733], ["Ga", 0.1667, 0.1667, 0.1733], ["Ga", 0.3333, 0.5, 0.1733], ["Ga", 0.5, 0.8333, 0.1733], ["Ga", 0.5, 0.3333, 0.1733], ["Ga", 0.6667, 0.6667, 0.1733], ["Ga", 0.8333, 1.0, 0.1733], ["Ga", 0.6667, 0.1667, 0.1733], ["Ga", 0.8333, 0.5, 0.1733], ["Ga", 0.0, 0.8333, 0.1733], ["Ga", 1.0, 0.3333, 0.1733], ["N", 0.0, 0.5, 0.1876], ["N", 0.1667, 0.8333, 0.1876], ["N", 0.0, 0.0, 0.1876], ["N", 0.1667, 0.3333, 0.1876], ["N", 0.3333, 0.6667, 0.1876], ["N", 0.3333, 0.1667, 0.1876], ["N", 0.5, 0.5, 0.1876], ["N", 0.6667, 0.8333, 0.1876], ["N", 0.5, 0.0, 0.1876], ["N", 0.6667, 0.3333, 0.1876], ["N", 0.8333, 0.6667, 0.1876], ["N", 0.8333, 0.1667, 0.1876], ["Ga", 0.0, 0.5, 0.2311], ["Ga", 0.1667, 0.8333, 0.2311], ["Ga", 0.0, 0.0, 0.2311], ["Ga", 0.1667, 0.3333, 0.2311], ["Ga", 0.3333, 0.6667, 0.2311], ["Ga", 0.3333, 0.1667, 0.2311], ["Ga", 0.5, 0.5, 0.2311], ["Ga", 0.6667, 0.8333, 0.2311], ["Ga", 0.5, 0.0, 0.2311], ["Ga", 0.6667, 0.3333, 0.2311], ["Ga", 0.8333, 0.6667, 0.2311], ["Ga", 0.8333, 0.1667, 0.2311], ["N", 0.1667, 0.6667, 0.2453], ["N", 0.3333, 1.0, 0.2453], ["N", 0.1667, 0.1667, 0.2453], ["N", 0.3333, 0.5, 0.2453], ["N", 0.5, 0.8333, 0.2453], ["N", 0.5, 0.3333, 0.2453], ["N", 0.6667, 0.6667, 0.2453], ["N", 0.8333, 1.0, 0.2453], ["N", 0.6667, 0.1667, 0.2453], ["N", 0.8333, 0.5, 0.2453], ["N", 0.0, 0.8333, 0.2453], ["N", 1.0, 0.3333, 0.2453], ["H", 0.3333, 1.0, 0.268], ["H", 0.1667, 0.1667, 0.268], ["H", 0.3333, 0.5, 0.268], ["H", 0.5, 0.8333, 0.268], ["H", 0.6667, 0.6667, 0.268], ["H", 0.6667, 0.1667, 0.268], ["H", 0.8333, 0.5, 0.268], ["H", 0.0, 0.8333, 0.268], ["H", 1.0, 0.3333, 0.268], ["O", 0.2023, 0.6564, 0.9052], ["Lu", 0.2136, 0.4923, 0.9354], ["Lu", 0.3764, 0.8447, 0.9316], ["O", 0.3467, 0.3996, 0.7175], ["Lu", 0.5158, 0.3521, 0.9337], ["O", 0.3419, 0.1748, 0.9568], ["O", 0.3517, 0.6747, 0.9587], ["Lu", 0.1861, 0.2104, 0.752], ["O", 0.3193, 0.643, 0.668], ["O", 0.8267, 0.1806, 0.664], ["O", 0.5897, 0.733, 0.7864], ["O", 0.3265, 0.8448, 0.7143], ["Ga", 0.2597, 0.431, 0.8017], ["O", 0.5411, 0.9903, 0.8392], ["Lu", 0.4907, 0.1073, 0.8744], ["O", 0.8156, 0.9016, 0.8355], ["O", 0.1071, 0.3671, 0.8904], ["Lu", 0.2645, 0.5674, 0.868], ["Lu", 0.5048, 0.3371, 0.8086], ["O", 0.9813, 0.5073, 0.6652], ["O", 0.8352, 0.1108, 0.9013], ["O", 0.8463, 0.1784, 0.9625], ["Lu", 0.3066, 0.7129, 0.751], ["Lu", 0.975, 0.1292, 0.9377], ["O", 0.4882, 0.7107, 0.7288], ["O", 0.0902, 0.3017, 0.7865], ["Lu", 0.3925, 0.044, 0.7597], ["Lu", 0.7397, 0.704, 0.809], ["O", 0.3305, 0.1756, 0.6644], ["O", 0.6502, 0.4838, 0.7237], ["O", 0.5478, 0.977, 0.9019], ["Lu", 0.6811, 0.1441, 0.9355], ["O", 0.9799, 0.713, 0.7121], ["O", 0.3367, 0.1092, 0.8025], ["O", 0.6517, 0.5084, 0.7812], ["O", 0.6653, 0.0019, 0.7145], ["Lu", 0.0168, 0.8452, 0.7513], ["O", 0.9993, 0.7866, 0.9026], ["O", 0.2865, 0.5998, 0.7905], ["O", 0.802, 0.3486, 0.7256], ["O", 0.801, 0.6483, 0.6625], ["Ga", 0.1568, 0.0153, 0.816], ["O", 0.1089, 0.1161, 0.8431], ["O", 0.4879, 0.7283, 0.857], ["O", 0.4817, 0.1592, 0.7165], ["O", 0.8945, 0.4556, 0.7817], ["O", 0.7984, 0.1039, 0.7789], ["Lu", 0.5069, 0.835, 0.6895], ["Lu", 0.6686, 0.1494, 0.808], ["O", 0.1638, 0.345, 0.6635], ["Lu", 0.4846, 0.3372, 0.6924], ["O", 0.3711, 0.4991, 0.9005], ["Lu", 0.5632, 0.6054, 0.8772], ["Lu", 0.0024, 0.6499, 0.9376], ["Lu", 0.824, 0.5146, 0.6927], ["O", 0.0347, 0.4975, 0.9577], ["O", 0.7351, 0.8037, 0.8932], ["Lu", 0.667, 0.1721, 0.6944], ["Lu", 0.1865, 0.0037, 0.9329], ["O", 0.1365, 0.5396, 0.7294], ["Lu", 0.8336, 0.8162, 0.6889], ["Ga", 0.7277, 0.414, 0.7586], ["O", 0.4212, 0.256, 0.8884], ["Lu", 0.1416, 0.6661, 0.6912], ["O", 0.2945, 0.9498, 0.8966], ["Lu", 0.5226, 0.552, 0.75], ["Lu", 0.9936, 0.1762, 0.6835], ["O", 0.6693, 0.826, 0.6654], ["Lu", 0.4388, 0.7907, 0.8154], ["Lu", 0.2987, 0.0035, 0.6906], ["O", 0.4994, 0.0071, 0.9605], ["O", 0.187, 0.8038, 0.7724], ["Lu", 0.9441, 0.107, 0.811], ["O", 0.656, 0.338, 0.6663], ["O", 0.026, 0.2139, 0.7278], ["O", 0.0932, 0.0868, 0.9029], ["O", 0.2306, 0.7039, 0.838], ["O", 0.4905, 0.9266, 0.7754], ["O", 0.014, 0.9843, 0.9598], ["Lu", 0.7297, 0.4464, 0.8685], ["O", 0.4763, 0.4944, 0.6641], ["O", 0.2098, 0.0399, 0.733], ["Lu", 0.0475, 0.6519, 0.8048], ["O", 0.9187, 0.7259, 0.7896], ["O", 0.5857, 0.2413, 0.7756], ["O", 0.1795, 0.8256, 0.9571], ["O", 0.0588, 0.0285, 0.783], ["Lu", 0.6807, 0.9129, 0.754], ["Lu", 0.9572, 0.9191, 0.8729], ["O", 0.1536, 0.3054, 0.9581], ["O", 0.8534, 0.6645, 0.9616], ["O", 0.9863, 0.9955, 0.6659], ["O", 0.4932, 0.0052, 0.6658], ["O", 0.6898, 0.8609, 0.9589], ["O", 0.833, 0.175, 0.8397], ["O", 0.6704, 0.5286, 0.9052], ["O", 0.5327, 0.5232, 0.9583], ["O", 0.6607, 0.3142, 0.9569], ["O", 0.172, 0.8334, 0.6626], ["Ga", 0.3204, 0.4809, 0.6829], ["O", 0.9451, 0.521, 0.8607], ["Lu", 0.1417, 0.7671, 0.8734], ["Lu", 0.9767, 0.3564, 0.7519], ["Lu", 0.2384, 0.27, 0.8777], ["O", 0.3663, 0.3786, 0.7782], ["O", 0.8268, 0.8504, 0.7355], ["O", 0.0747, 0.8543, 0.8391], ["Lu", 0.7142, 0.708, 0.9388], ["Lu", 0.9019, 0.3012, 0.8768], ["O", 0.3042, 0.4239, 0.8404], ["Lu", 0.6787, 0.9489, 0.8708], ["O", 0.6346, 0.5373, 0.8407], ["O", 0.6124, 0.2713, 0.8384], ["O", 0.6998, 0.2693, 0.895]]}, "structure_after_r2scan": {"lattice_angstrom": [[9.567, 5.524, 0.0], [-9.567, 5.524, 0.0], [0.0, 0.0, 44.952]], "sites_fractional": [["Ga", 0.9935, 0.4981, 0.6248], ["Ga", 0.1632, 0.833, 0.6225], ["Ga", 0.9959, 0.9975, 0.6243], ["Ga", 0.164, 0.3351, 0.6219], ["Ga", 0.3275, 0.663, 0.6243], ["Ga", 0.3297, 0.169, 0.6236], ["Ga", 0.4981, 0.5024, 0.6233], ["Ga", 0.6649, 0.8321, 0.6245], ["Ga", 0.4944, 0.0022, 0.6246], ["Ga", 0.6621, 0.3345, 0.6245], ["Ga", 0.8269, 0.6634, 0.6225], ["Ga", 0.8266, 0.1677, 0.6234], ["N", 0.163, 0.6638, 0.61], ["N", 0.3301, 0.0021, 0.6093], ["N", 0.161, 0.1655, 0.6098], ["N", 0.3306, 0.5011, 0.6091], ["N", 0.4953, 0.8327, 0.6115], ["N", 0.4973, 0.3351, 0.6096], ["N", 0.6622, 0.6672, 0.6088], ["N", 0.8301, 0.0008, 0.6102], ["N", 0.6608, 0.1674, 0.6099], ["N", 0.8288, 0.4977, 0.6094], ["N", 0.9952, 0.8323, 0.6096], ["N", 0.9958, 0.3337, 0.6096], ["Ga", 0.1662, 0.6658, 0.5665], ["Ga", 0.3335, 0.0007, 0.5663], ["Ga", 0.1659, 0.166, 0.5663], ["Ga", 0.3335, 0.5006, 0.566], ["Ga", 0.4995, 0.8333, 0.5671], ["Ga", 0.5001, 0.3336, 0.5665], ["Ga", 0.666, 0.6668, 0.566], ["Ga", 0.833, 0.0001, 0.5667], ["Ga", 0.6657, 0.167, 0.5665], ["Ga", 0.8328, 0.4993, 0.5663], ["Ga", 0.9993, 0.8334, 0.5663], ["Ga", 0.9992, 0.3337, 0.5663], ["N", 0.0, 0.5, 0.5522], ["N", 0.1667, 0.8333, 0.5522], ["N", 0.0, 0.0, 0.5522], ["N", 0.1667, 0.3333, 0.5522], ["N", 0.3333, 0.6667, 0.5522], ["N", 0.3333, 0.1667, 0.5522], ["N", 0.5, 0.5, 0.5522], ["N", 0.6667, 0.8333, 0.5522], ["N", 0.5, 0.0, 0.5522], ["N", 0.6667, 0.3333, 0.5522], ["N", 0.8333, 0.6667, 0.5522], ["N", 0.8333, 0.1667, 0.5522], ["Ga", 0.0, 0.5, 0.5086], ["Ga", 0.1667, 0.8333, 0.5086], ["Ga", 0.0, 0.0, 0.5086], ["Ga", 0.1667, 0.3333, 0.5086], ["Ga", 0.3333, 0.6667, 0.5086], ["Ga", 0.3333, 0.1667, 0.5086], ["Ga", 0.5, 0.5, 0.5086], ["Ga", 0.6667, 0.8333, 0.5086], ["Ga", 0.5, 0.0, 0.5086], ["Ga", 0.6667, 0.3333, 0.5086], ["Ga", 0.8333, 0.6667, 0.5086], ["Ga", 0.8333, 0.1667, 0.5086], ["N", 0.1667, 0.6667, 0.4944], ["N", 0.3333, 1.0, 0.4944], ["N", 0.1667, 0.1667, 0.4944], ["N", 0.3333, 0.5, 0.4944], ["N", 0.5, 0.8333, 0.4944], ["N", 0.5, 0.3333, 0.4944], ["N", 0.6667, 0.6667, 0.4944], ["N", 0.8333, 1.0, 0.4944], ["N", 0.6667, 0.1667, 0.4944], ["N", 0.8333, 0.5, 0.4944], ["N", 0.0, 0.8333, 0.4944], ["N", 1.0, 0.3333, 0.4944], ["Ga", 0.1667, 0.6667, 0.4508], ["Ga", 0.3333, 1.0, 0.4508], ["Ga", 0.1667, 0.1667, 0.4508], ["Ga", 0.3333, 0.5, 0.4508], ["Ga", 0.5, 0.8333, 0.4508], ["Ga", 0.5, 0.3333, 0.4508], ["Ga", 0.6667, 0.6667, 0.4508], ["Ga", 0.8333, 1.0, 0.4508], ["Ga", 0.6667, 0.1667, 0.4508], ["Ga", 0.8333, 0.5, 0.4508], ["Ga", 0.0, 0.8333, 0.4508], ["Ga", 1.0, 0.3333, 0.4508], ["N", 0.0, 0.5, 0.4366], ["N", 0.1667, 0.8333, 0.4366], ["N", 0.0, 0.0, 0.4366], ["N", 0.1667, 0.3333, 0.4366], ["N", 0.3333, 0.6667, 0.4366], ["N", 0.3333, 0.1667, 0.4366], ["N", 0.5, 0.5, 0.4366], ["N", 0.6667, 0.8333, 0.4366], ["N", 0.5, 0.0, 0.4366], ["N", 0.6667, 0.3333, 0.4366], ["N", 0.8333, 0.6667, 0.4366], ["N", 0.8333, 0.1667, 0.4366], ["Ga", 0.0, 0.5, 0.3931], ["Ga", 0.1667, 0.8333, 0.3931], ["Ga", 0.0, 0.0, 0.3931], ["Ga", 0.1667, 0.3333, 0.3931], ["Ga", 0.3333, 0.6667, 0.3931], ["Ga", 0.3333, 0.1667, 0.3931], ["Ga", 0.5, 0.5, 0.3931], ["Ga", 0.6667, 0.8333, 0.3931], ["Ga", 0.5, 0.0, 0.3931], ["Ga", 0.6667, 0.3333, 0.3931], ["Ga", 0.8333, 0.6667, 0.3931], ["Ga", 0.8333, 0.1667, 0.3931], ["N", 0.1667, 0.6667, 0.3788], ["N", 0.3333, 1.0, 0.3788], ["N", 0.1667, 0.1667, 0.3788], ["N", 0.3333, 0.5, 0.3788], ["N", 0.5, 0.8333, 0.3788], ["N", 0.5, 0.3333, 0.3788], ["N", 0.6667, 0.6667, 0.3788], ["N", 0.8333, 1.0, 0.3788], ["N", 0.6667, 0.1667, 0.3788], ["N", 0.8333, 0.5, 0.3788], ["N", 0.0, 0.8333, 0.3788], ["N", 1.0, 0.3333, 0.3788], ["H", 0.3333, 1.0, 0.3561], ["H", 0.1667, 0.1667, 0.3561], ["H", 0.3333, 0.5, 0.3561], ["H", 0.5, 0.8333, 0.3561], ["H", 0.6667, 0.6667, 0.3561], ["H", 0.6667, 0.1667, 0.3561], ["H", 0.8333, 0.5, 0.3561], ["H", 0.0, 0.8333, 0.3561], ["H", 1.0, 0.3333, 0.3561], ["Ga", 0.0063, 0.4957, 0.9995], ["Ga", 0.1717, 0.8329, 0.0003], ["Ga", 0.0033, 0.9955, 0.0011], ["Ga", 0.1676, 0.3273, 0.0001], ["Ga", 0.3407, 0.6696, 1.0], ["Ga", 0.3378, 0.1691, 0.9989], ["Ga", 0.5072, 0.5056, 0.9993], ["Ga", 0.6731, 0.841, 0.9991], ["Ga", 0.5022, 0.0009, 0.0016], ["Ga", 0.6696, 0.3313, 0.9987], ["Ga", 0.8377, 0.6645, 0.0027], ["Ga", 0.8372, 0.1681, 0.0033], ["N", 0.1712, 0.6666, 0.014], ["N", 0.3344, 0.0014, 0.0142], ["N", 0.1707, 0.1645, 0.0145], ["N", 0.3359, 0.4985, 0.0131], ["N", 0.5046, 0.8348, 0.0147], ["N", 0.5044, 0.3359, 0.0134], ["N", 0.6722, 0.6712, 0.0144], ["N", 0.8402, 0.0017, 0.0153], ["N", 0.6685, 0.1672, 0.0152], ["N", 0.8379, 0.4954, 0.0138], ["N", 0.0057, 0.8313, 0.0151], ["N", 0.0064, 0.3342, 0.0154], ["Ga", 0.1672, 0.6667, 0.0574], ["Ga", 0.3331, 0.0005, 0.0576], ["Ga", 0.1675, 0.1666, 0.0576], ["Ga", 0.3336, 0.4997, 0.0571], ["Ga", 0.5009, 0.8334, 0.0577], ["Ga", 0.5006, 0.3337, 0.057], ["Ga", 0.6669, 0.6676, 0.0576], ["Ga", 0.8339, 0.9995, 0.0581], ["Ga", 0.6665, 0.1671, 0.0581], ["Ga", 0.8338, 0.4984, 0.0574], ["Ga", 0.0012, 0.8335, 0.0582], ["Ga", 0.0014, 0.3341, 0.0582], ["N", 0.0, 0.5, 0.072], ["N", 0.1667, 0.8333, 0.072], ["N", 0.0, 0.0, 0.072], ["N", 0.1667, 0.3333, 0.072], ["N", 0.3333, 0.6667, 0.072], ["N", 0.3333, 0.1667, 0.072], ["N", 0.5, 0.5, 0.072], ["N", 0.6667, 0.8333, 0.072], ["N", 0.5, 0.0, 0.072], ["N", 0.6667, 0.3333, 0.072], ["N", 0.8333, 0.6667, 0.072], ["N", 0.8333, 0.1667, 0.072], ["Ga", 0.0, 0.5, 0.1156], ["Ga", 0.1667, 0.8333, 0.1156], ["Ga", 0.0, 0.0, 0.1156], ["Ga", 0.1667, 0.3333, 0.1156], ["Ga", 0.3333, 0.6667, 0.1156], ["Ga", 0.3333, 0.1667, 0.1156], ["Ga", 0.5, 0.5, 0.1156], ["Ga", 0.6667, 0.8333, 0.1156], ["Ga", 0.5, 0.0, 0.1156], ["Ga", 0.6667, 0.3333, 0.1156], ["Ga", 0.8333, 0.6667, 0.1156], ["Ga", 0.8333, 0.1667, 0.1156], ["N", 0.1667, 0.6667, 0.1298], ["N", 0.3333, 1.0, 0.1298], ["N", 0.1667, 0.1667, 0.1298], ["N", 0.3333, 0.5, 0.1298], ["N", 0.5, 0.8333, 0.1298], ["N", 0.5, 0.3333, 0.1298], ["N", 0.6667, 0.6667, 0.1298], ["N", 0.8333, 1.0, 0.1298], ["N", 0.6667, 0.1667, 0.1298], ["N", 0.8333, 0.5, 0.1298], ["N", 0.0, 0.8333, 0.1298], ["N", 1.0, 0.3333, 0.1298], ["Ga", 0.1667, 0.6667, 0.1733], ["Ga", 0.3333, 1.0, 0.1733], ["Ga", 0.1667, 0.1667, 0.1733], ["Ga", 0.3333, 0.5, 0.1733], ["Ga", 0.5, 0.8333, 0.1733], ["Ga", 0.5, 0.3333, 0.1733], ["Ga", 0.6667, 0.6667, 0.1733], ["Ga", 0.8333, 1.0, 0.1733], ["Ga", 0.6667, 0.1667, 0.1733], ["Ga", 0.8333, 0.5, 0.1733], ["Ga", 0.0, 0.8333, 0.1733], ["Ga", 1.0, 0.3333, 0.1733], ["N", 0.0, 0.5, 0.1876], ["N", 0.1667, 0.8333, 0.1876], ["N", 0.0, 0.0, 0.1876], ["N", 0.1667, 0.3333, 0.1876], ["N", 0.3333, 0.6667, 0.1876], ["N", 0.3333, 0.1667, 0.1876], ["N", 0.5, 0.5, 0.1876], ["N", 0.6667, 0.8333, 0.1876], ["N", 0.5, 0.0, 0.1876], ["N", 0.6667, 0.3333, 0.1876], ["N", 0.8333, 0.6667, 0.1876], ["N", 0.8333, 0.1667, 0.1876], ["Ga", 0.0, 0.5, 0.2311], ["Ga", 0.1667, 0.8333, 0.2311], ["Ga", 0.0, 0.0, 0.2311], ["Ga", 0.1667, 0.3333, 0.2311], ["Ga", 0.3333, 0.6667, 0.2311], ["Ga", 0.3333, 0.1667, 0.2311], ["Ga", 0.5, 0.5, 0.2311], ["Ga", 0.6667, 0.8333, 0.2311], ["Ga", 0.5, 0.0, 0.2311], ["Ga", 0.6667, 0.3333, 0.2311], ["Ga", 0.8333, 0.6667, 0.2311], ["Ga", 0.8333, 0.1667, 0.2311], ["N", 0.1667, 0.6667, 0.2453], ["N", 0.3333, 1.0, 0.2453], ["N", 0.1667, 0.1667, 0.2453], ["N", 0.3333, 0.5, 0.2453], ["N", 0.5, 0.8333, 0.2453], ["N", 0.5, 0.3333, 0.2453], ["N", 0.6667, 0.6667, 0.2453], ["N", 0.8333, 1.0, 0.2453], ["N", 0.6667, 0.1667, 0.2453], ["N", 0.8333, 0.5, 0.2453], ["N", 0.0, 0.8333, 0.2453], ["N", 1.0, 0.3333, 0.2453], ["H", 0.3333, 1.0, 0.268], ["H", 0.1667, 0.1667, 0.268], ["H", 0.3333, 0.5, 0.268], ["H", 0.5, 0.8333, 0.268], ["H", 0.6667, 0.6667, 0.268], ["H", 0.6667, 0.1667, 0.268], ["H", 0.8333, 0.5, 0.268], ["H", 0.0, 0.8333, 0.268], ["H", 1.0, 0.3333, 0.268], ["O", 0.1964, 0.6575, 0.9058], ["Lu", 0.2103, 0.4927, 0.9356], ["Lu", 0.3702, 0.8447, 0.9315], ["O", 0.3478, 0.4033, 0.7174], ["Lu", 0.5153, 0.3523, 0.9338], ["O", 0.3407, 0.1764, 0.9573], ["O", 0.3487, 0.6754, 0.9589], ["Lu", 0.1863, 0.2148, 0.7523], ["O", 0.3188, 0.6436, 0.668], ["O", 0.8252, 0.1815, 0.6642], ["O", 0.582, 0.7331, 0.787], ["O", 0.3256, 0.8469, 0.7142], ["Ga", 0.2577, 0.4377, 0.8017], ["O", 0.5359, 0.992, 0.8394], ["Lu", 0.4848, 0.1074, 0.8746], ["O", 0.8123, 0.9064, 0.8351], ["O", 0.1022, 0.368, 0.8912], ["Lu", 0.2575, 0.5695, 0.8683], ["Lu", 0.5041, 0.3444, 0.8082], ["O", 0.9823, 0.508, 0.6654], ["O", 0.8288, 0.11, 0.9018], ["O", 0.8412, 0.1777, 0.9629], ["Lu", 0.3064, 0.7154, 0.7509], ["Lu", 0.9711, 0.1298, 0.938], ["O", 0.4873, 0.7156, 0.7292], ["O", 0.089, 0.3051, 0.7867], ["Lu", 0.3891, 0.046, 0.7598], ["Lu", 0.7396, 0.7089, 0.8086], ["O", 0.3297, 0.1765, 0.6643], ["O", 0.6505, 0.4859, 0.7232], ["O", 0.5422, 0.9775, 0.9022], ["Lu", 0.676, 0.1426, 0.9359], ["O", 0.9795, 0.7135, 0.7124], ["O", 0.3319, 0.1181, 0.8013], ["O", 0.6537, 0.5146, 0.7806], ["O", 0.6656, 0.0033, 0.7145], ["Lu", 0.0145, 0.848, 0.7515], ["O", 0.9897, 0.7886, 0.9029], ["O", 0.2698, 0.6028, 0.7915], ["O", 0.8002, 0.3488, 0.7256], ["O", 0.8012, 0.6502, 0.6626], ["Ga", 0.1536, 0.022, 0.8158], ["O", 0.106, 0.1239, 0.8428], ["O", 0.4816, 0.7317, 0.8577], ["O", 0.4791, 0.1603, 0.7165], ["O", 0.895, 0.4597, 0.7815], ["O", 0.7975, 0.1102, 0.7785], ["Lu", 0.5056, 0.8371, 0.6896], ["Lu", 0.6615, 0.1491, 0.8078], ["O", 0.1639, 0.3446, 0.6635], ["Lu", 0.484, 0.3379, 0.6924], ["O", 0.3665, 0.502, 0.9006], ["Lu", 0.557, 0.6061, 0.8766], ["Lu", 0.0019, 0.6509, 0.9371], ["Lu", 0.8239, 0.5158, 0.6927], ["O", 0.0329, 0.4998, 0.9582], ["O", 0.7302, 0.8048, 0.8925], ["Lu", 0.6649, 0.1729, 0.6947], ["Lu", 0.1852, 0.0085, 0.9325], ["O", 0.1364, 0.5419, 0.7298], ["Lu", 0.8296, 0.815, 0.6894], ["Ga", 0.7277, 0.4173, 0.7585], ["O", 0.411, 0.2518, 0.8898], ["Lu", 0.1414, 0.6678, 0.6914], ["O", 0.2886, 0.9489, 0.8972], ["Lu", 0.5255, 0.558, 0.7493], ["Lu", 0.9926, 0.1772, 0.6836], ["O", 0.6665, 0.8247, 0.6654], ["Lu", 0.4346, 0.7927, 0.816], ["Lu", 0.294, 0.0045, 0.691], ["O", 0.4968, 0.0039, 0.961], ["O", 0.191, 0.813, 0.7719], ["Lu", 0.9402, 0.1114, 0.8111], ["O", 0.6557, 0.3393, 0.6663], ["O", 0.026, 0.216, 0.728], ["O", 0.0888, 0.0899, 0.9028], ["O", 0.226, 0.7088, 0.8385], ["O", 0.4917, 0.9335, 0.7763], ["O", 0.0132, 0.9871, 0.9601], ["Lu", 0.7257, 0.4472, 0.8687], ["O", 0.4763, 0.4953, 0.6639], ["O", 0.206, 0.042, 0.733], ["Lu", 0.0548, 0.657, 0.8033], ["O", 0.9227, 0.7314, 0.7904], ["O", 0.5838, 0.2466, 0.7757], ["O", 0.177, 0.8292, 0.9572], ["O", 0.0538, 0.0314, 0.7827], ["Lu", 0.6781, 0.9162, 0.7545], ["Lu", 0.9526, 0.9232, 0.8729], ["O", 0.1495, 0.3065, 0.9587], ["O", 0.8532, 0.6638, 0.9618], ["O", 0.9843, 0.9947, 0.6664], ["O", 0.4924, 0.0068, 0.6659], ["O", 0.6936, 0.8602, 0.959], ["O", 0.8276, 0.1783, 0.8398], ["O", 0.6647, 0.5292, 0.9048], ["O", 0.5353, 0.5243, 0.9586], ["O", 0.6575, 0.3126, 0.9576], ["O", 0.1723, 0.8343, 0.6625], ["Ga", 0.3206, 0.482, 0.6826], ["O", 0.9429, 0.5223, 0.8648], ["Lu", 0.1324, 0.7675, 0.8737], ["Lu", 0.9745, 0.3573, 0.7519], ["Lu", 0.2347, 0.2734, 0.8778], ["O", 0.3667, 0.3899, 0.778], ["O", 0.818, 0.8433, 0.7365], ["O", 0.0746, 0.8646, 0.8399], ["Lu", 0.7174, 0.7089, 0.9379], ["Lu", 0.8964, 0.3003, 0.8775], ["O", 0.3036, 0.4298, 0.8403], ["Lu", 0.673, 0.9498, 0.871], ["O", 0.633, 0.541, 0.8401], ["O", 0.6044, 0.272, 0.8385], ["O", 0.6919, 0.2696, 0.8954]]}, "definitions": "The barrier for holes is the channel's valence edge less the insulator's, and that for electrons is the insulator's conduction edge less the channel's. By our own rule, the glass's valence edge passes over one filled level for every 20 anions, which in oxides usually puts it 0.2 to 0.7 eV under the highest, and with nitrogen can put it further. Its conduction edge passes over up to as many empty levels that are spread over fewer than ten atoms.", "run_times": ["r²SCAN and HSE06 on the channel's crystal (4 atoms): 11 s on 16 vCPUs (Intel Xeon).", "melt, quench and vibrations of the glass with PET-MAD, 6 runs (100 atoms): 2,247 to 3,230 s each on 4 vCPUs (AMD EPYC).", "r²SCAN relaxation of the glass in the DFT code, 6 runs (100 atoms): 243 to 832 s each on 16 vCPUs (AMD EPYC, Intel Xeon).", "levels of the glass in the DFT code, once with HSE06 and twice with dielectric-dependent PBE0, 6 runs (100 atoms): 797 to 1,416 s each on 16 vCPUs (Intel Xeon).", "melt and quench of the insulator on the channel with PET-MAD, 10 runs (282 atoms): 1,160 to 3,391 s each on 16 vCPUs (AMD EPYC).", "r²SCAN relaxation of the stack in the DFT code, 10 runs (372 atoms): 436 to 831 s each on 16 vCPUs (Intel Xeon)."]}